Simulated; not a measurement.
{"formula": "Ti2V2GeSi", "space_group": "P4mm", "property": "surface energy and work function", "of": {"face": "(1 0 0)", "terminations": ["TiVGe, with TiVSi at 1.77 Å beneath it as cut", "TiVSi, with TiVGe at 1.77 Å beneath it as cut"]}, "method": {"name": "r²SCAN on a slab", "program": "dft", "known_error": "In our r²SCAN tests, work functions were 0.2 eV too low on average and up to 0.7 (37 faces of 16 crystals), and five elements' mean surface energies within 21% of measurement; compounds' are untested."}, "notes": ["The surface stress is rough: in our test on one face of a metal, it went from 0.8 to 1.9 N/m with the mesh and the thickness.", "The slab's two sides differ, so its energy and stress are their means, and any pair of numbers is in the order of the terminations.", "The slab is bare and stoichiometric. A learned potential (PET-OMat) chose its cut and starting positions, from which r²SCAN relaxed it, with its middle held. A reconstruction may have been missed, and no other thickness was tried."], "values": {"mean_surface_energy_J_per_m2": 2.66, "work_function_eV": [4.15, 4.08], "mean_tensile_surface_stress_averaged_over_directions_N_per_m": 2.6, "outer_atoms_move_out_from_slab_middle_A": [{"Ti": -0.18, "V": -0.04, "Ge": 0.14}, {"Ti": -0.1, "V": -0.03, "Si": 0.04}]}, "structure": {"cell": {"a": 3.547, "c": 6.988}, "sites": [["Ti", "1a", 0, 0, 0], ["Ti", "1b", 0.5, 0.5, 0.2761], ["V", "2c", 0.5, 0, 0.6464], ["Ge", "1a", 0, 0, 0.3784], ["Si", "1b", 0.5, 0.5, 0.9041]], "relaxed_in": "r²SCAN", "starting_structure": "a calculated one from the Open Quantum Materials Database", "slab": {"atoms": 24, "thickness_A": 14.2, "surface_cell": {"a": 3.55, "b": 6.99, "gamma": 90.0}}}, "ground_state": {"method": "r²SCAN", "program": "dft", "energy_above_hull_meV_per_atom": 0, "magnetic_order": "none"}, "notes_on_the_results": {"notes": ["The cut breaks 8.1 Ti–Ge (2.61 Å), 8.1 Ti–Si (2.60 Å), 8.1 Ti–Ti (3.16 Å), 8.1 Ti–V (3.04 to 3.14 Å), 8.1 V–V (2.51 Å), 4.0 V–Ge (2.58 Å) and 4.0 V–Si (2.53 Å) bonds per nm², for the two new faces together."]}, "run_times": {"this_property": ["The learned potential PET-OMat, first guess at the structure, which DFT may not use (6 atoms): 9 s on 4 vCPUs (AMD EPYC).", "The learned potential PET-OMat, screening and relaxations of candidate slabs, 3 runs (at most 112 atoms): from 33 s (1 face) to 3.3 min (12 faces) on 16 vCPUs (AMD EPYC), summing to 4.5 min.", "r²SCAN relaxation in a fixed cell, 4 runs (cell with vacuum): from 14 s (12 atoms, 121 k-points, 5 steps) to 6.7 min (60 atoms, 33 k-points, 6 steps) on 16 vCPUs (Intel Xeon), summing to 10 min.", "r²SCAN single point, 4 runs: from 37 s (6 atoms, 2,560 k-points) to 72 s (6 atoms, 2,352 k-points) on 4 vCPUs (Intel Xeon), summing to 3.4 min.", "r²SCAN single point, 4 runs: from 30 s (24 atoms, 128 k-points, cell with vacuum) to 6.6 min (60 atoms, 64 k-points, cell with vacuum) on 16 vCPUs, summing to 9.7 min.", "Together these used 6.8 vCPU-hours.", "These runs were for 4 cuts of its faces together."]}}